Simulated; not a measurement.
{"formula": "MgVB4", "space_group": "P6/mmm", "property": "relaxed structure and formation energy", "method": {"name": "r²SCAN", "program": "dft", "known_error": "On magnetic metals in our tests, it missed measured formation enthalpies by 0.08 eV per atom and volumes by 2% on average. Its competing phases and elements may have used any of our builds. Put on one zero, their energies agreed within 0.13 meV per atom in nine of ten, but about one magnetic run in fifty ended in another state."}, "notes": ["A learned potential took the relaxation's first steps, and DFT finished it. No distortion of lower symmetry was looked for, except any that an order of spins or orbitals brings, so the crystal may be unstable against one.", "The hull is built from a list of measured and predicted phases of these elements, in the same method. Most of those were relaxed by a learned potential and then loosely by DFT, which in a few left the potential's cell as it was.", "In our tests the cohesive energies of 22 transition metals missed by 0.4 eV per atom on average, and a compound carries its elements' errors in proportion.", "The states at the Fermi level are averaged over about 0.1 eV.", "The formation energy is relative to hcp Mg, bcc V and α-rhombohedral B.", "Our list of phases has no other structure of this formula, so none was compared.", "A non-collinear magnetic order, of which none was calculated, may be lower.", "r²SCAN can give a metal moments that are too large, or that the real one lacks, and can choose the wrong order."], "values": {"formation_energy_eV_per_atom": -0.481, "energy_above_hull_meV_per_atom": 14, "cohesive_energy_eV_per_atom": 5.67, "band_gap_eV": 0.0, "states_at_fermi_level_per_eV_per_atom": 0.18, "unenhanced_sommerfeld_coefficient_mJ_per_K2_per_mol_of_atoms": 0.43, "density_g_per_cm3": 3.76, "volume_Å3_per_atom": 8.72, "magnetic_order": "antiferromagnetic", "kind_of_order_is_decided_in_this_method": true, "net_moment_μB_per_formula_unit": 0.0, "dimensions_of_bonding": 3, "is_polar": false, "nearest_neighbours_Å": {"B–B": 1.73, "V–B": 2.32, "Mg–B": 2.51}, "neighbours": {"Mg": "12 B at 2.51 Å and 6 Mg at 2.99 Å", "V": "12 B at 2.32 Å and 6 V at 2.99 Å", "B": "3 B at 1.73 Å, 3 V at 2.32 Å and 3 Mg at 2.51 Å"}, "shortest_distances_of_other_pairs_Å": {"Mg–V": 3.37}, "lowest_mixture_of_other_formulas": [{"formula": "MgV2B6", "space_group": "R-3m", "share_of_atoms": 0.75, "formation_energy_eV_per_atom": -0.599, "structure_is_from": "our own calculations"}, {"formula": "MgB2", "space_group": "P6/mmm", "share_of_atoms": 0.25, "formation_energy_eV_per_atom": -0.182, "structure_is_from": "the Materials Project"}], "energy_above_that_mixture_meV_per_atom": 14}, "structure": {"cell": {"a": 2.994, "c": 6.737}, "sites": [["Mg", "1a", 0, 0, 0], ["V", "1b", 0, 0, 0.5], ["B", "4h", "1/3", "2/3", 0.2694]], "relaxed_in": "r²SCAN", "before_relaxation": {"source": "a calculated one, made by putting other elements into a structure from the Materials Project or the Crystallography Open Database and relaxing it with the learned potential PET-OMat", "space_group": "P6/mmm", "cell": {"a": 2.994, "c": 6.738}, "sites": [["Mg", "1a", 0, 0, 0], ["V", "1b", 0, 0, 0.5], ["B", "4h", "1/3", "2/3", 0.2696]]}}, "notes_on_the_results": {"notes": ["The relaxed crystal is itself among the listed phases, one from OQMD.", "Its electrons could fill whole bands, but these overlap the next by at least 1.75 eV."]}, "run_times": {"relaxation_and_ground_state": ["r²SCAN single point, 10 runs: from 3 s (6 atoms, 256 k-points, spin-polarised) to 30 s (12 atoms, 960 k-points, spin-polarised) on 4 vCPUs, summing to 95 s.", "r²SCAN single point (12 atoms, 588 k-points, spin-polarised, light settings): 7 s on 16 vCPUs (AMD EPYC).", "r²SCAN relaxation, 5 runs (6 atoms, spin-polarised): from 9 s (882 k-points, 6 steps) to 25 s (882 k-points, 7 steps) on 4 vCPUs, summing to 81 s.", "r²SCAN relaxation, 2 runs (spin-polarised): 3 s (6 atoms, 2,312 k-points, 5 steps) and 4 s (12 atoms, 400 k-points, 7 steps) on one H100 GPU.", "r²SCAN single point with band energies (12 atoms, 960 k-points, bands at 478 k-points, spin-polarised): 3 s on one H100 GPU.", "Together these used 14 vCPU-minutes and 10 s of an H100."]}}